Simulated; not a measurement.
{"formula": "AlI3", "space_group": "P2_1/c", "property": "relaxed structure and ground state", "method": {"name": "vdW-DF2", "program": "VASP 6.6.1", "in_general": "The crystal is relaxed with density functional theory in VASP, a plane-wave PAW code, using vdW-DF2, a nonlocal van der Waals functional, with spin. DFT starts from a learned potential's guess (PET-MAD or PET-OMat) where that lies near the starting structure, and from the starting structure too where the guess goes far. A few collinear magnetic orders are tried wherever a moment survives, and the relaxation keeps the starting symmetry unless such an order lowers it. All this is at 0 K, for perfectly ordered crystals, without zero-point energy, spin–orbit coupling or a Hubbard U. VASP gives the energies, forces and stresses, and our own optimiser moves the atoms and the cell, with the stress corrected for the finite cutoff.", "caveats": ["Spin–orbit coupling, which is left out, may narrow this gap. In our tests on 207 iodides, pooled over methods from PBE and r²SCAN to hybrids and G₀W₀, it took 0.2 eV off the gap in the median, and up to 0.5."]}, "values": {"volume_Å3_per_atom": 45.52, "density_g_per_cm3": 3.72, "formation_energy_eV_per_atom": -0.736, "band_gap_eV": 2.71, "least_direct_gap_eV": 2.73, "magnetic_order": "none"}, "structure": {"cell": {"a": 9.952, "b": 6.269, "c": 12.26, "beta": 107.82}, "sites": [["Al", "4e", 0.1963, 0.0025, 0.0487], ["I", "4e", 0.0011, 0.7263, 0.3831], ["I", "4e", 0.3275, 0.2496, 0.4531], ["I", "4e", 0.3308, 0.7428, 0.7095]], "relaxed_in": "vdW-DF2", "starting_structure": "a measured one from the Crystallography Open Database", "before_relaxation": {"space_group": "P2_1/c", "cell": {"a": 9.591, "b": 6.069, "c": 11.902, "beta": 108.05}, "sites": [["Al", "4e", 0.1947, 0.0019, 0.0485], ["I", "4e", 0.0008, 0.7312, 0.3833], ["I", "4e", 0.3274, 0.2495, 0.4538], ["I", "4e", 0.3295, 0.7448, 0.7094]]}}, "measured": ["Measured at an unlisted temperature: a = 9.591 Å, b = 6.069 Å, c = 11.902 Å and β = 108.05° (Zeitschrift für Kristallographie 219, 88, 2004; COD 8104000). The relaxed volume is 10.6% larger. In the measured cell, the relaxed fractional coordinates put every atom within 0.03 Å of its measured place."], "notes_on_the_results": {"notes": ["Relaxed AlI₃: space group P2_1/c, 16 atoms in the primitive cell, 45.52 Å³ per atom, 3.72 g/cm³", "Neighbours: Al has 4 I (2 at 2.54, 1 at 2.74 and 1 at 2.75 Å) [AlI₄ tetrahedron, angles 95 to 120°]. I1 has 2 Al at 2.74 and 2.75 Å (85° apart). I2 has 1 Al at 2.54 Å. I3 has 1 Al at 2.54 Å. The shortest Al–Al distance is 3.72 Å.", "The strongest bonds, judged by their lengths, form separate Al₂I₆ groups, and the shortest contact between those is I–I at 4.30 Å.", "DFT ends in this structure both from the starting structure and from a learned potential's guess.", "Formation energy: −0.736 eV per atom, from fcc Al (space group Fm-3m) and solid I₂ (space group Cmce).", "Magnetism: no moments survive from a start with parallel spins.", "Band gap (vdW-DF2): 2.71 eV, indirect, from a point near k = (0.44, 0.43, 0.15) to Γ. The least direct gap is 2.73 eV, at Γ. Spin–orbit coupling, which is left out, may narrow this gap. In our tests on 207 iodides, pooled over methods from PBE and r²SCAN to hybrids and G₀W₀, it took 0.2 eV off the gap in the median, and up to 0.5. Here k is in the reciprocal axes of the conventional cell."]}, "run_times": {"this_calculation": ["VASP, vdW-DF2 single point, 2 runs (16 atoms, spin-polarised, light settings): 62 s (9 k-points) and 72 s (12 k-points) on 32 vCPUs (AMD EPYC).", "The learned potential PET-OMat, finite-difference Hessian to precondition DFT's relaxation, 3 runs (16 atoms): 11 to 12 s each on 4 vCPUs (AMD EPYC), summing to 35 s.", "VASP, vdW-DF2 relaxation, 3 runs (16 atoms): from 3.2 min (36 k-points, 3 steps) to 4.0 min (9 k-points, 6 steps) on 32 vCPUs (AMD EPYC), summing to 11 min.", "VASP, vdW-DF2 single point with band energies (16 atoms, 18 k-points, bands at 148 k-points): 3.6 min on 32 vCPUs (AMD EPYC).", "Together these used 9.0 vCPU-hours."]}}